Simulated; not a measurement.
{"formula": "CaB2O(OH)6·2H2O", "space_group": "P-1", "property": "Seebeck coefficient against doping and temperature", "of": {"carriers": "electrons"}, "method": {"name": "Boltzmann equation at a constant relaxation time, on r²SCAN's bands with spin–orbit coupling and without rVV10", "program": "The DFT code and BoltzTraP2 26.3.1", "known_error": "In our only tests with gaps over 1 eV in r²SCAN, on three oxides and TiCoSb, whose gaps reach 2.2 eV, it fell short of all 14 measured coefficients, typically by a third."}, "notes": ["BoltzTraP2 interpolated the bands from 152 k-points that symmetry leaves distinct, and misses further points near the edges by about 1 meV.", "Each mass is that of one parabolic band with as many electrons and the same conductivity or Seebeck coefficient.", "The values without an axis are for grains of all orientations side by side. In so low a symmetry the axes are the conductivity's principal ones, which are found anew at each doping and temperature.", "While one sign of carrier conducts, the coefficient depends on how the relaxation time changes with energy, and not on its length. The second set of values has scattering in proportion to the density of states, which in doped crystals missed measurements by more, nearly always falling short, and sometimes had the wrong sign.", "The highest power factor is sought among the dopings of 10¹⁷ to 10²¹ per cm³ that give the coefficient the carriers' own sign, and leave the Fermi level within 0.5 eV of the gap.", "Doping only moves the Fermi level in the static crystal's bands, which is crude at 10²¹ per cm³. Phonon drag and polarons are left out, and whether the crystal can be so doped or so heated isn't calculated.", "The remaining notes are on the crystal's structure and ground state.", "The gap in r²SCAN+rVV10 is typically 20 to 30% too narrow, by our tests."], "caution": "Some of these results are doubtful; see the notes after them.", "structure": {"cell": {"a": 6.451, "b": 7.709, "c": 8, "alpha": 68.81, "beta": 68.27, "gamma": 74.08}, "sites": [["Ca", "2i", 0.0952, 0.501, 0.2366], ["H", "2i", 0.0873, 0.1766, 0.6062], ["H", "2i", 0.1525, 0.7513, 0.4205], ["H", "2i", 0.2106, 0.1952, 0.0451], ["H", "2i", 0.1781, 0.8999, 0.0422], ["H", "2i", 0.2625, 0.9954, 0.2731], ["H", "2i", 0.3063, 0.934, 0.4763], ["H", "2i", 0.3805, 0.982, 0.6937], ["H", "2i", 0.4078, 0.2663, 0.7043], ["H", "2i", 0.3975, 0.4197, 0.4464], ["H", "2i", 0.5083, 0.3243, 0.9939], ["B", "2i", 0.1244, 0.8219, 0.8435], ["B", "2i", 0.3499, 0.4991, 0.7926], ["O", "2i", 0.0138, 0.7068, 0.4422], ["O", "2i", 0.1186, 0.0944, 0.1175], ["O", "2i", 0.1522, 0.6461, 0.8058], ["O", "2i", 0.2061, 0.784, 0.006], ["O", "2i", 0.2412, 0.9692, 0.6814], ["O", "2i", 0.3016, 0.3845, 0.6995], ["O", "2i", 0.3557, 0.3832, 0.9857], ["O", "2i", 0.3619, 0.9123, 0.3503], ["O", "2i", 0.4319, 0.4363, 0.3124]], "relaxed_in": "r²SCAN+rVV10", "starting_structure": "a measured one from the Crystallography Open Database"}, "values": {"net_doping_per_cm3": [1e+18, 1e+19, 1e+20, 1e+21], "seebeck_coefficient_microvolt_per_K": {"300 K": [-418, -226, -76, null], "600 K": [-508, -312, -135, null], "900 K": [-562, -365, -179, null]}, "seebeck_coefficient_with_scattering_by_density_of_states_microvolt_per_K": {"300 K": [-368, -182, -49, null], "600 K": [-459, -264, -96, null], "900 K": [-511, -314, -133, null]}, "seebeck_coefficient_by_axis_microvolt_per_K": {"best conducting": {"300 K": [-418, -226, -76, null], "600 K": [-509, -312, -135, null], "900 K": [-562, -365, -179, null]}, "second": {"300 K": [-418, -226, -76, null], "600 K": [-509, -313, -136, null], "900 K": [-563, -366, -180, null]}, "third": {"300 K": [-418, -226, -75, null], "600 K": [-508, -312, -134, null], "900 K": [-561, -364, -177, null]}}, "conductivity_over_relaxation_time_1e18_per_ohm_m_s": {"300 K": [0.05, 0.49, 4.8, null], "600 K": [0.048, 0.48, 4.7, null], "900 K": [0.047, 0.46, 4.5, null]}, "conductivity_over_relaxation_time_by_axis_1e18_per_ohm_m_s": {"best conducting": {"300 K": [0.052, 0.52, 5.0, null], "600 K": [0.051, 0.51, 4.9, null], "900 K": [0.049, 0.49, 4.8, null]}, "second": {"300 K": [0.05, 0.49, 4.8, null], "600 K": [0.048, 0.48, 4.7, null], "900 K": [0.047, 0.47, 4.5, null]}, "third": {"300 K": [0.047, 0.47, 4.5, null], "600 K": [0.046, 0.45, 4.4, null], "900 K": [0.044, 0.44, 4.2, null]}}, "fermi_level_above_the_conduction_band_bottom_eV": {"300 K": [-0.06, 0.01, 0.13, null], "600 K": [-0.18, -0.05, 0.12, null], "900 K": [-0.31, -0.13, 0.09, null]}, "conductivity_mass_in_electron_masses": {"300 K": [0.57, 0.57, 0.59, null], "600 K": [0.59, 0.59, 0.61, null], "900 K": [0.61, 0.61, 0.62, null]}, "seebeck_mass_in_electron_masses": {"300 K": [0.56, 0.56, 0.56, null], "600 K": [0.56, 0.56, 0.57, null], "900 K": [0.57, 0.57, 0.57, null]}, "highest_power_factor_over_relaxation_time_1e10_W_per_m_K2_s": {"300 K": 3.1, "600 K": 8.5, "900 K": 15}, "doping_at_that_power_factor_per_cm3": {"300 K": 4e+19, "600 K": 1e+20, "900 K": 2e+20}, "seebeck_coefficient_at_that_power_factor_microvolt_per_K": {"300 K": -131, "600 K": -135, "900 K": -139}, "gap_of_these_bands_eV": 6.0}, "ground_state": {"method": "r²SCAN+rVV10", "program": "dft", "energy_above_hull_meV_per_atom": 0, "magnetic_order": "none"}, "notes_on_the_results": {"notes": ["The bands have a gap of 6.00 eV, against a gap of 6.00 eV without spin–orbit coupling. Without spin–orbit coupling the ground state has a narrower gap, of 5.89 eV, but these bands' own was kept.", "Within 0.3 eV of their bottom, the conduction bands have minima at Γ (one valley).", "A null Seebeck coefficient at one doping is where the Fermi level would lie over 0.5 eV beyond the gap, which wasn't calculated."]}, "run_times": {"this_property": ["r²SCAN single point, 2 runs (44 atoms): 8 s (36 k-points) and 16 s (120 k-points) on 16 vCPUs (AMD EPYC).", "r²SCAN single point with band energies, 2 runs (44 atoms, 36 k-points): 9 s (bands at 29 k-points) and 25 s (bands at 144 k-points) on 16 vCPUs (AMD EPYC).", "r²SCAN+SOC single point with band energies, 3 runs (44 atoms, 36 k-points): from 25 s (bands at 20 k-points) to 76 s (bands at 111 k-points) on 16 vCPUs (AMD EPYC), summing to 2.5 min.", "BoltzTraP2, band interpolation and Boltzmann transport (44 atoms, 13 bands, 152 irreducible k-points): 6 s on 4 vCPUs (AMD EPYC).", "BoltzTraP2, band interpolation and search for valleys (44 atoms, 13 bands, 152 irreducible k-points): 3 s on 4 vCPUs (AMD EPYC).", "Together these used 56 vCPU-minutes."]}}